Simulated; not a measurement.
{"material": "amorphous SiO₂/largely crystalline HfO₂ with an oxide layer of 50% Nb and 50% P", "family": "dipole layers between amorphous silica and largely crystalline hafnia", "design": {"dopant": "P", "codopant": "Nb", "share": 50}, "added_cations_1e14_per_cm2": {"Nb": 3.63, "P": 3.63}, "method": "Learned potentials made this structure. NEP89 quenched the two films, and PET-MAD relaxed them, and then, with every mass set to 25 u, melted the middle of the stack at 5000 K, held it at 3200 K for 4.5 ps, cooled it to 1400 K in 9 ps and then to 100 K, and relaxed it. r²SCAN at 500 eV (PAW, Γ point, dipole correction) then relaxed it for up to 12 steps, towards 0.12 eV/Å. Atoms tagged 0 stayed where the potentials put them, and those tagged 2 moved as one body. The undoped stacks' and crystalline oxides' values were calculated beforehand in the DFT code, with the same PAW files. A threshold shift is the vacuum step of a blank, which is the same stack with a layer of HfO₂, less this stack's. In trials with P alone, no chain of bonds joined the silica to the hafnia in 3 of 16 cells. The shift of such a cell is that of two separate faces with the oxide between them, and not of a bonded gate stack.", "check_against_measurements": "This method missed its check: for six elements, differences between mean shifts were 0.32 V off, where 0.25 was allowed and predicting no change gives 0.44. That supports a large change's direction, and not its size. The other quantities are unchecked. No measured shift was compared for Nb. No measured shift was compared for P.", "limits": "There is no silicon channel, gate metal or fixed charge, and the layer was put at the interface by hand. The potentials have no explicit long-range electrostatics. PET-MAD's energies favour large dipoles more than r²SCAN's do, so it probably exaggerates differences between layers. The slab's free faces can set its gap. The melt's height is fixed by an assumed volume for each oxide, which the added thickness mostly repeats.", "note": "This is one small glass. Its step scatters from glass to glass by 0.6 to 1.2 V, depending on the layer, so only the mean of many is a prediction. A state's shares are as the DFT code divides it among the atoms, and another division would give other shares.", "zero_of_the_shifts": "The blank only adds HfO₂ to HfO₂, which should shift nothing, yet its vacuum step lies 0.26 ± 0.05 V from that of the stack with no layer, for an unknown cause. So the zero of these shifts is unsure by about that much, and those from the blank were mostly more negative than the measured ones.", "threshold_shift_of_all_cells_V": {"mean": -0.368, "standard_error": 0.099, "cells": 125, "mean_from_the_stack_with_no_layer": -0.098}, "r2SCAN": {"vacuum_step_hafnia_less_silica_eV": -1.838, "slab_gap_eV": 3.114, "highest_filled_state_shares": {"Si": 0.0, "O": 0.96, "Hf": 0.04, "Nb": 0.0, "P": 0.0}, "lowest_empty_state_shares": {"Si": 0.0, "O": 0.31, "Hf": 0.05, "Nb": 0.63, "P": 0.01}, "threshold_shift_V": 0.237, "largest_force_left_eV_per_angstrom": 0.496, "dopants": {"Nb": {"effective_coordination_number": 4.86, "oxygen_bond_angstrom": 1.937, "share_of_its_oxygens_on_Si": 0.06, "share_of_its_oxygens_on_Hf": 0.61}, "P": {"effective_coordination_number": 3.87, "oxygen_bond_angstrom": 1.53, "share_of_its_oxygens_on_Si": 0.0, "share_of_its_oxygens_on_Hf": 0.43}}, "Si_O_Si_bridges": 47, "oxygens_on_one_Si": 2, "O_O_bonds": 0}, "structure_from_the_learned_potentials": {"cell_angstrom": [10.5, 10.5, 30.0], "elements": "Si Si Si Si O Si O O O O O O O O Si O Si O O O O Si Si O Si O Si Si O Si O Si O O Si O O Si Si O Si O O O Si O Si O O O O O O O O Si O O O Si O O O O O O Si O O O Si O O O O Hf Hf Hf O O Hf O Hf O Hf O O Hf O O Hf Hf O O Hf Hf O O Hf Hf O O O O Hf O O Hf O Hf O O Hf O O O O O O O Hf O O O O Hf Hf O O O O O Hf Hf O O O O O O O O Hf Hf O Nb O O P O O O Nb O O P O O O O O P O Nb O P Nb O O O O O", "tags": "1011010101001010100110011001000000101001000111001101111100101101010111101222222221111221111221211111112211122121212122121112112122111222121222221111111111111111111111111111", "positions_angstrom": [[5.181, 10.209, 11.735], [0.029, 0.477, 6.195], [4.025, 2.023, 11.006], [1.383, 1.089, 9.846], [0.359, 4.674, 5.556], [9.319, 2.527, 10.957], [9.82, 3.483, 7.578], [8.672, 1.23, 11.685], [0.684, 6.24, 7.766], [6.768, 9.92, 11.924], [0.181, 1.954, 5.544], [3.672, 9.9, 7.847], [10.26, 7.611, 9.965], [10.15, 7.222, 5.567], [4.724, 3.764, 9.494], [7.643, 7.976, 5.645], [10.303, 6.202, 9.121], [6.54, 6.491, 7.443], [8.519, 3.264, 5.275], [4.933, 10.242, 10.121], [1.343, 8.521, 12.031], [5.299, 6.483, 8.455], [2.772, 0.63, 7.246], [4.442, 3.066, 17.091], [8.273, 10.178, 11.339], [7.267, 3.893, 7.497], [9.726, 9.904, 8.716], [2.607, 5.517, 13.106], [4.418, 3.445, 7.946], [9.18, 8.419, 6.071], [9.658, 9.838, 5.396], [4.358, 3.107, 6.376], [4.987, 6.878, 5.364], [2.139, 1.494, 8.474], [0.122, 4.981, 11.737], [1.559, 10.446, 6.404], [4.111, 9.103, 12.327], [0.732, 6.16, 6.136], [6.57, 6.749, 5.854], [5.276, 7.98, 9.024], [3.713, 6.039, 6.027], [9.44, 8.628, 7.69], [3.912, 6.239, 7.631], [5.375, 2.358, 10.043], [4.181, 9.154, 9.201], [3.145, 6.651, 12.07], [8.556, 4.02, 8.452], [9.779, 0.637, 7.64], [4.745, 1.208, 12.244], [10.165, 6.462, 12.262], [2.232, 6.563, 5.634], [0.267, 2.125, 10.343], [5.385, 5.262, 9.546], [9.29, 9.075, 11.978], [8.38, 3.093, 9.755], [10.376, 7.937, 11.588], [7.074, 5.351, 5.204], [8.817, 5.601, 8.775], [9.545, 3.785, 11.967], [9.993, 3.36, 5.967], [0.461, 5.13, 10.149], [2.645, 1.107, 10.876], [3.708, 4.437, 5.679], [0.613, 10.151, 9.583], [3.584, 1.677, 6.287], [1.47, 4.548, 12.491], [7.146, 3.866, 5.873], [3.508, 3.582, 10.635], [2.983, 8.455, 10.045], [8.452, 10.021, 9.717], [2.897, 8.201, 11.654], [5.812, 2.971, 5.642], [0.581, 1.792, 16.722], [0.816, 6.708, 24.743], [7.82, 6.708, 24.736], [4.319, 0.089, 23.265], [6.068, 2.754, 24.366], [7.819, 0.091, 23.267], [6.069, 4.224, 22.973], [9.571, 6.753, 22.78], [9.568, 2.753, 24.372], [3.252, 0.832, 16.376], [5.354, 7.809, 20.986], [8.07, 0.25, 18.799], [7.375, 8.852, 18.869], [6.07, 6.752, 22.78], [9.57, 4.225, 22.982], [6.424, 4.971, 19.998], [3.478, 8.368, 20.872], [4.652, 5.781, 21.044], [9.497, 6.852, 20.521], [7.819, 5.339, 23.263], [7.815, 3.901, 24.793], [1.22, 4.21, 17.826], [0.819, 5.341, 23.268], [9.347, 1.278, 17.46], [6.132, 3.07, 20.124], [8.993, 7.699, 18.176], [1.177, 5.546, 16.09], [2.569, 0.4, 20.13], [4.489, 5.606, 16.886], [7.615, 2.107, 16.797], [2.566, 1.505, 22.783], [2.568, 9.477, 22.982], [9.511, 0.224, 20.39], [0.896, 0.072, 21.117], [5.496, 1.021, 18.332], [0.817, 0.091, 23.269], [6.071, 1.502, 22.783], [0.467, 3.823, 19.568], [2.565, 6.756, 22.785], [7.22, 4.979, 18.096], [4.319, 5.34, 23.264], [7.996, 5.304, 21.148], [4.32, 6.706, 24.738], [9.239, 9.981, 16.273], [9.568, 9.476, 22.977], [4.32, 3.899, 24.791], [5.967, 9.489, 20.092], [6.07, 9.474, 22.976], [6.071, 1.137, 20.378], [7.779, 0.582, 21.264], [9.779, 2.179, 19.369], [0.818, 1.459, 24.744], [0.02, 10.108, 18.555], [2.327, 2.602, 17.2], [2.569, 2.753, 24.369], [5.788, 0.094, 15.459], [7.817, 9.15, 24.793], [0.816, 9.151, 24.794], [0.91, 5.126, 21.087], [4.255, 0.613, 21.091], [2.478, 6.656, 20.633], [2.568, 8.004, 24.37], [4.319, 9.148, 24.792], [0.819, 3.902, 24.796], [9.688, 4.696, 16.274], [7.819, 1.459, 24.742], [9.695, 5.358, 19.029], [4.318, 1.457, 24.738], [2.569, 4.226, 22.98], [9.568, 1.504, 22.786], [6.069, 8.002, 24.366], [9.568, 8.003, 24.366], [3.832, 4.542, 13.546], [10.366, 8.849, 17.094], [5.858, 5.644, 14.689], [5.609, 2.873, 14.959], [3.635, 6.314, 17.942], [3.072, 5.401, 19.08], [5.832, 8.152, 14.783], [4.045, 8.976, 16.263], [4.536, 4.31, 15.291], [8.838, 8.766, 20.47], [0.808, 7.538, 20.134], [5.58, 9.159, 15.905], [2.934, 9.89, 18.389], [2.132, 2.17, 19.298], [1.947, 6.21, 14.413], [7.562, 7.004, 13.35], [7.641, 6.765, 15.91], [6.834, 6.811, 14.586], [2.35, 6.807, 17.218], [5.799, 1.743, 16.666], [1.624, 9.382, 16.323], [2.932, 9.935, 16.868], [8.672, 5.818, 17.278], [6.409, 8.834, 17.105], [2.546, 3.955, 15.698], [6.856, 7.093, 19.808], [10.398, 7.128, 16.281], [4.439, 7.373, 18.658]]}, "structure_after_r2SCAN": {"cell_angstrom": [10.5, 10.5, 30.0], "elements": "Si Si Si Si O Si O O O O O O O O Si O Si O O O O Si Si O Si O Si Si O Si O Si O O Si O O Si Si O Si O O O Si O Si O O O O O O O O Si O O O Si O O O O O O Si O O O Si O O O O Hf Hf Hf O O Hf O Hf O Hf O O Hf O O Hf Hf O O Hf Hf O O Hf Hf O O O O Hf O O Hf O Hf O O Hf O O O O O O O Hf O O O O Hf Hf O O O O O Hf Hf O O O O O O O O Hf Hf O Nb O O P O O O Nb O O P O O O O O P O Nb O P Nb O O O O O", "tags": "1011010101001010100110011001000000101001000111001101111100101101010111101222222221111221111221211111112211122121212122121112112122111222121222221111111111111111111111111111", "positions_angstrom": [[5.205, 10.25, 11.728], [0.029, 0.477, 6.195], [4.041, 2.028, 10.982], [1.395, 1.082, 9.844], [0.359, 4.674, 5.556], [9.376, 2.559, 10.974], [9.82, 3.483, 7.578], [8.725, 1.252, 11.695], [0.684, 6.24, 7.766], [6.79, 9.967, 11.93], [0.181, 1.954, 5.544], [3.672, 9.9, 7.847], [10.262, 7.61, 9.967], [10.15, 7.222, 5.567], [4.728, 3.771, 9.488], [7.643, 7.976, 5.645], [10.314, 6.192, 9.131], [6.54, 6.491, 7.443], [8.519, 3.264, 5.275], [4.959, 10.255, 10.116], [1.339, 8.582, 12.022], [5.299, 6.483, 8.455], [2.772, 0.63, 7.246], [4.607, 3.566, 17.273], [8.297, 10.208, 11.341], [7.267, 3.893, 7.497], [9.726, 9.904, 8.716], [2.622, 5.713, 13.272], [4.418, 3.445, 7.946], [9.18, 8.419, 6.071], [9.658, 9.838, 5.396], [4.358, 3.107, 6.376], [4.987, 6.878, 5.364], [2.139, 1.494, 8.474], [0.234, 5.009, 11.777], [1.559, 10.446, 6.404], [4.122, 9.178, 12.342], [0.732, 6.16, 6.136], [6.57, 6.749, 5.854], [5.275, 7.981, 9.028], [3.713, 6.039, 6.027], [9.44, 8.628, 7.69], [3.912, 6.239, 7.631], [5.386, 2.359, 10.015], [4.197, 9.166, 9.201], [3.164, 6.763, 12.162], [8.556, 4.02, 8.452], [9.779, 0.637, 7.64], [4.77, 1.25, 12.233], [10.197, 6.48, 12.275], [2.232, 6.563, 5.634], [0.301, 2.139, 10.333], [5.396, 5.263, 9.545], [9.289, 9.079, 11.974], [8.414, 3.134, 9.794], [10.39, 7.953, 11.584], [7.074, 5.351, 5.204], [8.817, 5.601, 8.775], [9.68, 3.785, 12.007], [9.993, 3.36, 5.967], [0.512, 5.151, 10.177], [2.667, 1.098, 10.867], [3.708, 4.437, 5.679], [0.612, 10.153, 9.587], [3.584, 1.677, 6.287], [1.596, 4.654, 12.584], [7.146, 3.866, 5.873], [3.526, 3.586, 10.645], [2.998, 8.493, 10.066], [8.457, 10.043, 9.721], [2.904, 8.283, 11.677], [5.812, 2.971, 5.642], [0.873, 2.214, 16.882], [1.114, 7.872, 25.128], [8.117, 7.872, 25.121], [4.617, 1.253, 23.651], [6.366, 3.917, 24.751], [8.116, 1.255, 23.652], [6.366, 5.388, 23.358], [9.868, 7.916, 23.166], [9.865, 3.917, 24.758], [3.392, 1.349, 16.493], [5.579, 8.996, 21.498], [8.432, 1.045, 19.18], [7.657, 9.7, 19.314], [6.367, 7.916, 23.165], [9.867, 5.388, 23.367], [6.582, 6.021, 20.511], [3.706, 9.503, 21.124], [4.769, 6.889, 21.482], [9.961, 7.648, 20.815], [8.117, 6.503, 23.648], [8.112, 5.065, 25.178], [1.226, 4.614, 17.964], [1.117, 6.505, 23.654], [9.722, 2.001, 17.857], [6.221, 4.118, 20.556], [9.16, 8.355, 18.733], [1.121, 5.934, 16.23], [2.931, 1.028, 20.49], [4.63, 6.013, 17.62], [8.037, 2.867, 17.122], [2.863, 2.668, 23.168], [2.865, 10.641, 23.367], [9.822, 1.009, 20.792], [1.22, 1.057, 21.502], [5.959, 1.967, 18.711], [1.114, 1.255, 23.654], [6.368, 2.665, 23.168], [0.955, 4.635, 19.843], [2.862, 7.919, 23.17], [7.464, 5.851, 18.7], [4.616, 6.504, 23.65], [8.224, 6.506, 21.493], [4.618, 7.87, 25.124], [9.522, 10.511, 16.784], [9.865, 10.639, 23.362], [4.617, 5.062, 25.176], [6.335, 10.532, 20.556], [6.367, 10.637, 23.361], [6.358, 2.192, 20.783], [8.115, 1.652, 21.615], [10.23, 2.953, 19.687], [1.116, 2.622, 25.129], [0.337, 10.82, 18.985], [2.549, 3.067, 17.461], [2.866, 3.917, 24.754], [6.064, 0.838, 15.899], [8.115, 10.314, 25.179], [1.113, 10.315, 25.179], [1.089, 6.349, 21.492], [4.542, 1.608, 21.473], [2.76, 7.641, 20.885], [2.865, 9.167, 24.755], [4.617, 10.312, 25.178], [1.116, 5.065, 25.181], [9.659, 5.27, 16.605], [8.116, 2.622, 25.128], [10.078, 6.056, 19.381], [4.615, 2.62, 25.123], [2.866, 5.39, 23.365], [9.866, 2.668, 23.172], [6.366, 9.166, 24.751], [9.865, 9.166, 24.752], [3.946, 4.988, 13.929], [10.642, 9.434, 17.646], [5.631, 6.623, 15.241], [6.079, 3.808, 15.39], [3.481, 6.691, 18.335], [2.816, 5.876, 19.55], [6.283, 8.989, 15.135], [4.355, 9.576, 16.567], [4.671, 4.966, 15.698], [9.088, 9.568, 20.901], [1.148, 8.51, 20.103], [5.883, 9.883, 16.308], [3.362, 10.656, 18.669], [2.515, 2.782, 19.508], [1.761, 6.445, 14.451], [7.634, 7.337, 13.792], [7.707, 7.346, 16.356], [6.903, 7.451, 15.036], [2.39, 7.034, 17.325], [6.232, 2.504, 16.968], [1.92, 9.77, 16.817], [3.206, 10.517, 17.166], [8.875, 6.51, 17.689], [6.638, 9.57, 17.557], [2.72, 4.552, 16.061], [6.581, 8.092, 20.053], [10.519, 7.655, 16.829], [3.874, 7.95, 19.105]]}, "run_times": ["melt and quench of 2 cells with the learned potential PET-MAD, 64 runs (172 atoms): 2,159 to 6,848 s each on 4 vCPUs (AMD EPYC, Intel Xeon).", "r²SCAN relaxation, 127 runs (172 atoms): 137 to 785 s each on 16 vCPUs (AMD EPYC, Intel Xeon).", "HSE06 single point, 4 runs (172 atoms): 536 to 922 s each on 16 vCPUs (AMD EPYC, Intel Xeon)."]}